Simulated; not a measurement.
{"defect": "interstitial Cl", "place": "0.2 Å into the amorphous SiO₂ from interface 2, strained Si₀.₇₅Ge₀.₂₅(001) under SiO₂", "stack": "SiO₂ on strained Si₀.₇₅Ge₀.₂₅(001)", "series": ["an interstitial at one place by the interface (at atom O205) in a stack of SiO₂ on strained Si₀.₇₅Ge₀.₂₅(001), by its element"], "model": "The clean cell has 208 atoms and is 10.9 × 10.9 Å in the plane. It repeats 18 Å of Si₀.₇₅Ge₀.₂₅ and 12 Å of amorphous SiO₂, with no vacuum. In the plane the Si₀.₇₅Ge₀.₂₅ has r²SCAN's lattice constant of Si (a = 5.444 Å). The alloy is ordered, but its atoms that bond to the film's anions are all Si, and so are those that bear H. Its band edges are those of a 16-atom cell of another order, which in r²SCAN lay within 0.06 eV (about 10% of the gap) of the mean of six random 64-atom ones. The film is one small, fully bonded network of about 2.2 g/cm³, which stands in for the glass. The channel's atoms with one, two and three bonds to O number 2, 5 and 2 at interface 1, and 2, 5 and 0 at interface 2. The cell has the bonds of a model of SiO₂ on Si(001). That is one of 48 networks that were annealed by switching bonds under a model of springs, with six H atoms on chosen sorts of site. The learned potential PET-MAD relaxed the lowest, and r²SCAN chose among eight for a low energy, a clean gap, a small field in the channel and a usual density. The cell was aged until 47 anneals and pushes with PET-MAD proposed nothing that r²SCAN put 0.01 eV lower. r²SCAN then relaxed its atoms and its period. A real interface has many local structures, and this is only one. The disorder of so small a cell leaves a built-in field of about 0.5 V/nm in the film, in HSE06, which shifts its levels with depth. The alloy's order has two planes of pure Si and two of half Ge in turn, which a trend with depth will follow. The three planes beside interface 2 have no Ge.", "method": "Plane-wave PAW DFT in our DFT code, with waves that fade out about a cutoff of 510 eV and end at 561, the one k-point (¼, ¼, ¼) and 0.01 eV of Gaussian smearing. The meta-GGA r²SCAN and the screened hybrid HSE06 each relaxed all the atoms, at a fixed lattice. The learned potential PET-MAD, which knows no charge, relaxed 86 starts near this site and proposed 32 forms. Rough neutral single points, and then the relaxed states' orbitals, suggested which charges could be stable with the Fermi level between about -1.6 and 2.5 eV on HSE06's scale below. No charge past ±4 was tried, nor past ±2 in a cell that differs from the clean one only by an O atom or an added H. r²SCAN relaxed the likeliest forms, and some that were built by rule, with the charge +1, 0 or −1. In each charge that it held, it also relaxed any new form among the lowest two that another learned potential found from those forms and 32 or more distortions. That search had two rounds, whose starts and forms are counted together, repeats included. The second had more and other distortions, and handed up to twice as many forms to r²SCAN. HSE06 relaxed the lowest of them and further starts, with the charge +1, 0 or −1. Each charge's lowest state was then solved again, in every functional, with a free spin and a search for lower electronic states. A charge counts only if it stays at the defect. Its periodic images are removed by this study's own solution of Komsa and Pasquarello's model, with a Gaussian charge and a fitted dipole between layers of calculated permittivity, lined up at the far atoms. As a check, HSE06 relaxed each state again in a cell of twice the area, without that search. A layer's band edges are calculated apart, in the same functional on a k-mesh, and lined up by the potential at its inner atoms. They are the bulk material's, and lack a thin layer's confinement, though a monolayer's are those of the lone sheet. A crystal's have r²SCAN's shift from spin–orbit coupling, which nothing else has, and a glass's lie in the tails of its bands. No energy has vibrations or temperature.", "known_errors": "Against 10 measured levels of dangling bonds at Si and SiC under SiO₂, HSE06 was 0.58 eV off on average (28% of the gap). That failed our check, as it did no better between like cases than predicting no change. On Si its +1/0 levels were on average 0.31 eV too low (28%), and its 0/−1 levels 0.13 eV too high (12%). On SiC those of a C adatom over a second-layer C, which may not be the measured centre, were 2.01 eV too high (62%). Against 46 measured levels of main-group defects in bulk crystals, placed in the middle of such stacks' channels, HSE06 gave a value for 43, and was 0.13 eV off on average (7% of the gap). That missed our marks, but beat predicting no change between like cases. Against 24 measured levels of transition metals placed likewise, HSE06 was 0.18 eV off on average (13% of the gap). That passed our check. Against 9 measured levels in insulators, which are less surely assigned, HSE06 gave a value for 7, and was 0.54 eV off on average (8% of the insulator's calculated gap), mostly too low. That missed our marks, but beat predicting no change between like cases. Against 36 measured valence offsets at insulators, HSE06 was 0.73 eV off on average (36% of their size), mostly too low. That missed our marks, but beat predicting no change between like cases. HSE06's isotropic hyperfine couplings were a median of 22% from 9 measured ones. That missed our marks, but beat predicting no change between like cases. A 4×4 k-mesh moved r²SCAN's formation energies of seven defects by up to 0.03 eV (about 1%) in a stack on Si that is 12 Å wide, and a Si vacancy's by 0.18 eV (about 5%) in one of 11 Å. The search for forms had one round unless the method says two, and it can miss a lower one, above all in a glass. After one round, a harder search put some charge over 0.1 eV lower in r²SCAN in 18 of 70 random defects, by 0.55 eV on average (19% of those formation energies) and up to 1.3. After two, a third round did so in 8 of 50 others, by 0.47 eV on average (23% of those formation energies) and up to 1.0. A state with fewer than two unpaired electrons had our DFT code's light search for lower electronic states, and its standard one lowered none of 180 such states. In 139 defects, VASP's r²SCAN levels on the same structures differed by 0.02 eV on average (0.8% of the first layer's HSE06 gap).", "notes": ["In HSE06 these atoms have left their sites in the clean stack, by up to 2.7 Å: in charge +1 and 0, O205. The energies and levels of such a charge include that rearrangement.", "In HSE06's charge +1 and 0 the added atom has pushed one of the stack's own over 2 Å away. The place given is the added atom's, and the trap may lie several Å from it.", "A cell of twice the area moves HSE06's energy of charge +1 by +0.16 eV and 0 by +0.16 eV, so the values aren't converged to better than that.", "The defect may have further levels in its own layer's wider gap, since a charge whose orbital lies in the bands of Si₀.₇₅Ge₀.₂₅ can't be kept on it here."], "conventions": "Edges, levels and orbitals count from each functional's own valence edge of Si₀.₇₅Ge₀.₂₅, where that layer comes nearest to the defect. A formation energy has the Fermi level there, and exchanges atoms with Cl₂ molecules. Atoms keep their numbers in the clean stack. The near atoms' places count from the defect's centre, with z across the layers. Each is at its periodic image nearest that, so a bond may cross the cell's edge. An IAO charge is an atom's charge in our DFT code's intrinsic atomic orbitals. A distortion includes any shift of whole layers against each other, which so small a cell can exaggerate.", "band_edges_eV": {"HSE06": {"Si₀.₇₅Ge₀.₂₅": {"valence": 0.0, "conduction": 0.91}, "amorphous SiO₂": {"valence": -4.37, "conduction": 3.1}}, "HISS": {"Si₀.₇₅Ge₀.₂₅": {"valence": 0.0, "conduction": 1.17}, "amorphous SiO₂": {"valence": -4.89, "conduction": 3.65}}, "TASK": {"Si₀.₇₅Ge₀.₂₅": {"valence": 0.0, "conduction": 0.84}, "amorphous SiO₂": {"valence": -4.11, "conduction": 4.38}}, "r²SCAN": {"Si₀.₇₅Ge₀.₂₅": {"valence": 0.0, "conduction": 0.57}, "amorphous SiO₂": {"valence": -3.75, "conduction": 2.61}}, "G₀W₀ from HSE06, in the bulk crystal, on HSE06's scale, with no like correction to the defect's levels": {"known_error": "G₀W₀'s edges aren't shown to be better than the hybrids'. It has no vertex terms or vibrations, its gap of Si is 1.41 eV, or 26% over the 1.12 measured at room temperature, and a start from r²SCAN made seven crystals' gaps 6 to 15% narrower.", "Si₀.₇₅Ge₀.₂₅": {"valence": -0.55, "conduction": 0.63}}}, "lowest held charges as the Fermi level rises through the gap of Si₀.₇₅Ge₀.₂₅": {"HSE06": ["+1", "−1"], "HISS": ["+1", "−1"], "TASK": ["+1", "−1"], "r²SCAN": ["+1", "−1"]}, "charge_transition_levels": [{"charges": "+1/0", "eV": {"HSE06": 0.76, "HISS": 0.96, "TASK": 0.54, "r²SCAN": 0.48}, "against Si₀.₇₅Ge₀.₂₅": {"in the gap": ["HSE06", "HISS", "TASK", "r²SCAN"]}, "in_HSE06": {"both_charges_can_be_the_lowest": false, "mass_weighted_distortion_angstrom_root_u": 4.4, "note": "The two charges differ in their bonds, so the distortion and any relaxation energy include that rebonding, which may have a barrier.", "from the edges of Si₀.₇₅Ge₀.₂₅, eV": {"over_valence": 0.76, "under_conduction": 0.16}, "from the edges of amorphous SiO₂, eV": {"over_valence": 5.13, "under_conduction": 2.34}, "at the fixed atoms of charge 0": {"vertical_level_eV": -0.16, "relaxation_energy_eV": 0.91}, "eV in a cell of twice the area": 0.76}}, {"charges": "+1/−1", "eV": {"HSE06": 0.71, "HISS": 0.94, "TASK": 0.46, "r²SCAN": 0.43}, "against Si₀.₇₅Ge₀.₂₅": {"in the gap": ["HSE06", "HISS", "TASK", "r²SCAN"]}, "in_HSE06": {"both_charges_can_be_the_lowest": true, "mass_weighted_distortion_angstrom_root_u": 20.7, "note": "The two charges differ in their bonds, so the distortion and any relaxation energy include that rebonding, which may have a barrier.", "from the edges of Si₀.₇₅Ge₀.₂₅, eV": {"over_valence": 0.71, "under_conduction": 0.21}, "from the edges of amorphous SiO₂, eV": {"over_valence": 5.08, "under_conduction": 2.39}, "eV in a cell of twice the area": 0.64}}, {"charges": "0/−1", "eV": {"HSE06": 0.66, "HISS": 0.93, "TASK": 0.38, "r²SCAN": 0.37}, "against Si₀.₇₅Ge₀.₂₅": {"in the gap": ["HSE06", "HISS", "TASK", "r²SCAN"]}, "in_HSE06": {"both_charges_can_be_the_lowest": false, "mass_weighted_distortion_angstrom_root_u": 21.3, "note": "The two charges differ in their bonds, so the distortion and any relaxation energy include that rebonding, which may have a barrier.", "from the edges of Si₀.₇₅Ge₀.₂₅, eV": {"over_valence": 0.66, "under_conduction": 0.26}, "from the edges of amorphous SiO₂, eV": {"over_valence": 5.03, "under_conduction": 2.44}, "eV in a cell of twice the area": 0.51}}], "U = E(q+1) + E(q−1) − 2E(q), in eV, by q": {"0": {"HSE06": -0.1, "HISS": -0.02, "TASK": -0.16, "r²SCAN": -0.11}}, "charge_states": [{"charge": "+1", "formation_energy_eV": {"HSE06": -0.52, "HISS": -0.82, "r²SCAN": -0.52}, "in_HSE06": {"net_spin_moment_mu_B": 0, "atoms": [{"atom": "Cl209", "bonds_angstrom": {"Si4": 2.213, "Si3": 2.237}, "bond_angles_degrees": [127.7], "iao_charge": -0.12}, {"atom": "Si3", "bonds_angstrom": {"O160": 1.621, "Cl209": 2.237, "Si11": 2.304, "Si12": 2.365}, "bond_angles_degrees": [93.1, 103.8, 105.1, 110.2, 118.4, 121.0], "iao_charge": 0.82, "iao_charge_in_the_clean_stack": 1.08}, {"atom": "O205", "bonds_angstrom": {"Si4": 1.583, "Si15": 1.657}, "bond_angles_degrees": [149.6], "iao_charge": -0.89, "iao_charge_in_the_clean_stack": -0.88}, {"atom": "Si4", "bonds_angstrom": {"O205": 1.583, "O161": 1.606, "Cl209": 2.213, "Si10": 2.303}, "bond_angles_degrees": [97.0, 101.7, 108.8, 110.5, 114.8, 120.9], "iao_charge": 1.27, "iao_charge_in_the_clean_stack": 1.08}, {"atom": "Si15", "bonds_angstrom": {"O205": 1.657, "Si23": 2.321, "Si7": 2.329, "Si20": 2.383}, "bond_angles_degrees": [98.3, 101.3, 103.5, 111.4, 112.7, 126.7], "iao_charge": 0.54, "iao_charge_in_the_clean_stack": -0.1}], "new_bonds_angstrom": {"Si3–Cl209": 2.24, "Si4–Cl209": 2.21, "Si15–O205": 1.66}, "broken_bonds_angstrom": {"Si3–O205": 4.45, "Si4–Si15": 3.13}, "largest_move_of_a_host_atom_angstrom": {"within 5 Å": 2.65, "beyond": 0.45}, "included_correction_for_periodic_images_eV": 0.03, "near_atoms_angstrom": {"Cl209": [0.02, -0.11, -0.12], "Si4": [1.25, 1.54, 0.68], "Si3": [-1.3, -1.51, 1.02], "O161": [1.62, 2.21, -0.74], "O205": [2.52, 0.77, 1.22], "O160": [-2.11, -1.97, -0.3], "O151": [0.03, 0.01, -2.93], "O199": [-2.09, 1.53, -2.31], "Si11": [-2.61, -0.11, 2.31], "O167": [2.18, -1.49, -2.29], "Si10": [0.07, 2.72, 2.27], "O154": [-2.15, 2.86, -0.04], "Si12": [0.18, -2.99, 2.13], "Si130": [1.34, -0.77, -3.49], "Si112": [-1.13, 1.0, -3.51], "Si15": [3.2, -0.26, 2.33], "Si19": [-1.14, 1.19, 3.61], "Si20": [1.58, -1.57, 3.49], "Si7": [4.95, -1.05, 1.02], "Si23": [4.32, 1.17, 3.78]}}, "change of HSE06's formation energy in a cell of twice the area, eV": 0.16, "higher_forms_without_the_electronic_search": {"r²SCAN": [{"eV_higher": 0.21, "net_spin_moment_mu_B": 0, "new_bonds_angstrom": {"Si3–Cl209": 2.25, "Si4–Cl209": 2.22, "Si10–O205": 1.66}, "broken_bonds_angstrom": {"Si3–O205": 4.42, "Si4–Si10": 3.14}}, {"eV_higher": 0.84, "net_spin_moment_mu_B": 0, "new_bonds_angstrom": {"Si4–Cl209": 2.16, "Si10–Cl209": 2.19}, "broken_bonds_angstrom": {"Si4–Si10": 3.79}}, {"eV_higher": 1.13, "net_spin_moment_mu_B": 0, "new_bonds_angstrom": {"Si1–Cl209": 2.29, "Si10–O154": 1.67, "Si129–Cl209": 2.14}, "broken_bonds_angstrom": {"Si1–Si10": 3.07, "Si129–O154": 4.74}}]}}, {"charge": "0", "formation_energy_eV": {"HSE06": 0.23, "HISS": 0.14, "r²SCAN": -0.03}, "in_HSE06": {"net_spin_moment_mu_B": 1, "atoms": [{"atom": "Cl209", "bonds_angstrom": {"Si4": 2.045}, "iao_charge": -0.27}, {"atom": "Si3", "bonds_angstrom": {"O160": 1.655, "Si11": 2.3, "Si12": 2.346}, "bond_angles_degrees": [111.4, 118.0, 122.8], "iao_charge": 0.52, "iao_charge_in_the_clean_stack": 1.08}, {"atom": "O205", "bonds_angstrom": {"Si4": 1.602, "Si15": 1.649}, "bond_angles_degrees": [145.6], "iao_charge": -0.9, "iao_charge_in_the_clean_stack": -0.88}, {"atom": "Si4", "bonds_angstrom": {"O205": 1.602, "O161": 1.618, "Cl209": 2.045, "Si10": 2.311}, "bond_angles_degrees": [104.8, 107.1, 107.6, 107.8, 111.4, 117.6], "iao_charge": 1.27, "iao_charge_in_the_clean_stack": 1.08}, {"atom": "Si15", "bonds_angstrom": {"O205": 1.649, "Si23": 2.325, "Si7": 2.329, "Si20": 2.392}, "bond_angles_degrees": [98.3, 101.1, 102.8, 111.0, 115.1, 125.5], "iao_charge": 0.56, "iao_charge_in_the_clean_stack": -0.1}], "new_bonds_angstrom": {"Si4–Cl209": 2.04, "Si15–O205": 1.65}, "broken_bonds_angstrom": {"Si3–O205": 5.19, "Si4–Si15": 3.11}, "largest_move_of_a_host_atom_angstrom": {"within 5 Å": 2.72, "beyond": 0.51}, "hirshfeld_spins": {"Si3": 0.43, "Si12": 0.07}, "hyperfine_couplings_MHz": [{"atom": "Si3", "isotope": "Si-29", "isotropic": -275.2, "principal_values": [-389.9, -218.8, -216.8]}, {"atom": "Si12", "isotope": "Si-29", "isotropic": -62.5, "principal_values": [-70.0, -59.7, -57.6]}, {"atom": "Si6", "isotope": "Si-29", "isotropic": -49.8, "principal_values": [-52.7, -48.6, -48.1]}, {"atom": "Si11", "isotope": "Si-29", "isotropic": -34.4, "principal_values": [-40.4, -32.0, -30.9]}], "included_correction_for_periodic_images_eV": 0.0, "near_atoms_angstrom": {"Cl209": [0.0, 0.0, 0.0], "Si4": [1.24, 1.5, 0.62], "O151": [0.01, -0.02, -2.91], "O161": [1.66, 2.28, -0.74], "O160": [-2.1, -1.98, -0.37], "Si3": [-1.77, -2.01, 1.25], "O205": [2.57, 0.83, 1.2], "Si11": [-2.6, -0.15, 2.31], "O199": [-2.1, 1.55, -2.3], "O167": [2.2, -1.49, -2.27], "Si10": [0.12, 2.71, 2.24], "O154": [-2.17, 2.91, -0.03], "Si12": [0.16, -3.01, 2.13], "Si130": [1.33, -0.77, -3.45], "Si112": [-1.13, 1.0, -3.48], "Si19": [-1.13, 1.19, 3.56], "Si15": [3.19, -0.23, 2.3], "Si20": [1.57, -1.56, 3.45], "Si7": [4.96, -1.05, 1.02], "Si23": [4.32, 1.16, 3.78]}}, "change of HSE06's formation energy in a cell of twice the area, eV": 0.16, "higher_forms_without_the_electronic_search": {"r²SCAN": [{"eV_higher": 0.22, "net_spin_moment_mu_B": 1, "new_bonds_angstrom": {"Si4–Cl209": 2.05, "Si10–O205": 1.65}, "broken_bonds_angstrom": {"Si3–O205": 5.21, "Si4–Si10": 3.1}}, {"eV_higher": 0.39, "net_spin_moment_mu_B": 1, "new_bonds_angstrom": {"Si3–Cl209": 2.05, "Si15–O205": 1.65}, "broken_bonds_angstrom": {"Si3–O205": 4.36, "Si4–Si15": 3.06}}]}}, {"charge": "−1", "formation_energy_eV": {"HSE06": 0.89, "HISS": 1.07, "r²SCAN": 0.34}, "in_HSE06": {"net_spin_moment_mu_B": 0, "atoms": [{"atom": "Cl209", "bonds_angstrom": {"Si4": 2.372}, "iao_charge": -0.43}], "new_bonds_angstrom": {"Si4–Cl209": 2.37}, "largest_move_of_a_host_atom_angstrom": {"within 5 Å": 0.69, "beyond": 0.14}, "included_correction_for_periodic_images_eV": 0.07, "near_atoms_angstrom": {"O205": [0.3, -0.25, 0.41], "Si3": [-0.93, -1.24, 0.81], "Si4": [1.27, 1.09, 0.71], "Cl209": [0.05, 2.24, -0.96], "O160": [-1.74, -1.77, -0.53], "O151": [-0.03, -0.19, -2.78], "O161": [2.55, 1.6, -0.22], "Si11": [-2.54, -0.13, 2.16], "Si10": [0.15, 2.61, 2.15], "O199": [-2.34, 1.33, -2.25], "O167": [2.17, -1.71, -2.26], "Si15": [2.84, -0.08, 2.19], "Si112": [-1.15, 0.91, -3.28], "Si12": [0.17, -2.93, 2.1], "Si130": [1.32, -0.85, -3.35], "O154": [-2.54, 2.81, 0.16], "Si19": [-1.17, 1.22, 3.55]}}, "change of HSE06's formation energy in a cell of twice the area, eV": 0.01, "higher_forms_without_the_electronic_search": {"r²SCAN": [{"eV_higher": 0.26, "net_spin_moment_mu_B": 0, "new_bonds_angstrom": {"Si4–Cl209": 2.04, "Si15–O205": 1.66}, "broken_bonds_angstrom": {"Si3–O205": 5.53, "Si4–Si15": 3.11}}]}}], "agreement_of_the_functionals": {"formation_energies_of_one_sign": "2 of 3"}, "run_times": ["r²SCAN relaxation in our DFT code (208 atoms): 37 s on 16 vCPUs (AMD EPYC).", "search of the defect's forms with the learned potential PET-MAD, 2 runs (209 atoms): 482 s each on 16 vCPUs (AMD EPYC).", "r²SCAN single point with a search for lower states in our DFT code (208 atoms): 97 s on 16 vCPUs (AMD EPYC).", "r²SCAN rough single points on the proposed forms in our DFT code, 5 runs (209 atoms): 87 to 100 s each on 16 vCPUs (AMD EPYC 9755, Intel Xeon 6975P-C).", "r²SCAN relaxation in our DFT code, 20 runs (208 to 209 atoms): 11 to 18 s each on one H100.", "relaxations with a learned potential, and not DFT, 6 runs (209 atoms): 7 to 14 s each on one shared H100.", "r²SCAN single point with a search for lower states in our DFT code, 3 runs (209 atoms): 11 to 16 s each on one H100.", "HSE06 relaxation in our DFT code (208 atoms): 221 s on 16 vCPUs (AMD EPYC).", "HSE06 single point with a search for lower states in our DFT code, 5 runs (208 to 209 atoms): 30 to 34 s each on one H100.", "HSE06 relaxation in our DFT code, 6 runs (209 to 417 atoms): 14 to 63 s each on one H100.", "HISS single point with a search for lower states in our DFT code, 3 runs (209 atoms): 45 s each on one H100.", "HISS single point with a search for lower states in our DFT code (208 atoms): 58 s on one H200.", "TASK single point with a search for lower states in our DFT code, 3 runs (209 atoms): 11 to 13 s each on one H100.", "TASK single point with a search for lower states in our DFT code (208 atoms): 91 s on 16 vCPUs (AMD EPYC).", "HSE06 relaxation in our DFT code (416 atoms): 40 s on one H200."]}